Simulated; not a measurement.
{"formula": "Na2PdH2F8", "space_group": "C2/m", "property": "refractive index and optical absorption", "method": {"name": "r²SCAN by independent particles, moved to HSE06's gap, without excitons, local fields, phonons or spin–orbit coupling", "program": "dft", "known_error": "In our tests on 54 crystals with direct gaps over 1.2 eV, it missed the refractive index measured below the gap by 3% on average, while Abbe numbers were about a quarter too high, and absorption near the edge was often only half the measured."}, "notes": ["If this gap lies between the filled and the empty d levels of Pd, excitations within that shell can absorb light far below it.", "The onsets share the error of HSE06's gap. We have no test on such crystals, and in our tests on nine compounds of Pd, Pt or Ir without moments, none an oxide, fluoride or chloride, HSE06 missed the measured gap by 0.3 eV on average, either way.", "Coordinates of k are in the reciprocal axes of the conventional cell.", "The remaining notes are on the crystal's structure and ground state.", "In our tests on compounds of Rh, Ir, Pd, Pt or Au with oxygen or a halogen, the gap in r²SCAN was typically 30 to 50% narrower than HSE06's, which may itself be too wide."], "structure": {"cell": {"a": 7.388, "b": 8.058, "c": 5.391, "beta": 114.4}, "sites": [["Na", "4g", 0, 0.2667, 0], ["Pd", "2c", 0, 0, 0.5], ["H", "4i", 0.3573, 0, 0.2867], ["F", "4i", 0.1423, 0, 0.2709], ["F", "4i", 0.4681, 0, 0.2383], ["F", "8j", 0.1644, 0.169, 0.7357]], "relaxed_in": "r²SCAN", "starting_structure": "a guess, made by putting other elements into another crystal's structure, and relaxing or resizing it with learned potentials"}, "values": {"refractive_index_at_long_wavelengths": 1.57, "electronic_permittivity": 2.46, "refractive_index_at_589_nm": 1.59, "refractive_index_at_589_nm_by_polarisation": {"nearly perpendicular to the bc plane": 1.59, "along b": 1.59, "at 6° from c": 1.61}, "birefringence_at_long_wavelengths": 0.016, "birefringence_at_589_nm": 0.017, "abbe_number": 32, "onset_of_direct_absorption_at_1_per_μm_eV": 4.41, "onset_above_band_gap_eV": 0.07, "onset_of_direct_absorption_at_10_per_μm_eV": 5.91, "direct_absorption_at_589_nm_per_μm": 0, "efficiency_of_an_ideal_solar_cell_0.5_μm_thick_by_direct_absorption_percent": 0.0}, "ground_state": {"method": "r²SCAN", "program": "dft", "energy_above_hull_meV_per_atom": 0, "magnetic_order": "none"}, "notes_on_the_results": {"notes": ["Every transition is moved up by 1.81 eV, which makes the least direct gap 4.35 eV, as in HSE06. That is also its band gap, to within 0.02 eV.", "The transition across r²SCAN's least direct gap, at the zone-boundary point k = (1, 0, −0.5), is forbidden or nearly so: its Kane energy 2|p|²/m is under 0.01 eV. The first transition at that point whose mean Kane energy is 1 eV or more lies 2.99 eV higher.", "Some polarisation reaches 1 per μm at 4.38 eV, and at 4.70 eV all of them do, a spread of 0.32 eV. The first polarisation lies at 11° from c and the last at 14° from a, 89° apart.", "Up to 11 eV, the mean ε₂, smoothed by 0.1 eV, has peaks of 0.20 at 4.8 eV, 4.0 at 7.0 eV and 7.6 at 7.8 eV."]}, "run_times": {"this_property": ["HSE06 single point with band energies (13 atoms, 75 k-points, bands at 6 k-points): 13 s on 16 vCPUs (AMD EPYC).", "r²SCAN single point with independent-particle optics (13 atoms, 120 k-points, 60-point k-mesh for the optics, 87 bands, k·p interpolation between the k-points): 26 s on 4 vCPUs (AMD EPYC).", "r²SCAN single point with independent-particle optics (13 atoms, 120 k-points, 1 k-point for the optics, 25 empty bands): 11 s on 4 vCPUs (AMD EPYC).", "Together these used 5.9 vCPU-minutes."]}}